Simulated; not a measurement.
{"material": "amorphous SiO₂/largely crystalline HfO₂ with an oxide layer of 75% P and 25% Ga", "family": "dipole layers between amorphous silica and largely crystalline hafnia", "design": {"dopant": "P", "codopant": "Ga", "share": 25}, "added_cations_1e14_per_cm2": {"Ga": 1.81, "P": 5.44}, "method": "Learned potentials made this structure. NEP89 quenched the two films, and PET-MAD relaxed them, and then, with every mass set to 25 u, melted the middle of the stack at 5000 K, held it at 3200 K for 4.5 ps, cooled it to 1400 K in 9 ps and then to 100 K, and relaxed it. r²SCAN at 500 eV (PAW, Γ point, dipole correction) then relaxed it for up to 12 steps, towards 0.12 eV/Å. Atoms tagged 0 stayed where the potentials put them, and those tagged 2 moved as one body. The undoped stacks' and crystalline oxides' values were calculated beforehand in the DFT code, with the same PAW files. A threshold shift is the vacuum step of a blank, which is the same stack with a layer of HfO₂, less this stack's. In trials with P alone, no chain of bonds joined the silica to the hafnia in 3 of 16 cells. The shift of such a cell is that of two separate faces with the oxide between them, and not of a bonded gate stack.", "check_against_measurements": "This method missed its check: for six elements, differences between mean shifts were 0.32 V off, where 0.25 was allowed and predicting no change gives 0.44. That supports a large change's direction, and not its size. The other quantities are unchecked. No measured shift was compared for Ga. No measured shift was compared for P.", "limits": "There is no silicon channel, gate metal or fixed charge, and the layer was put at the interface by hand. The potentials have no explicit long-range electrostatics. PET-MAD's energies favour large dipoles more than r²SCAN's do, so it probably exaggerates differences between layers. The slab's free faces can set its gap. The melt's height is fixed by an assumed volume for each oxide, which the added thickness mostly repeats.", "note": "This is one small glass. Its step scatters from glass to glass by 0.6 to 1.2 V, depending on the layer, so only the mean of many is a prediction. A state's shares are as the DFT code divides it among the atoms, and another division would give other shares.", "zero_of_the_shifts": "The blank only adds HfO₂ to HfO₂, which should shift nothing, yet its vacuum step lies 0.26 ± 0.05 V from that of the stack with no layer, for an unknown cause. So the zero of these shifts is unsure by about that much, and those from the blank were mostly more negative than the measured ones.", "threshold_shift_of_all_cells_V": {"mean": -0.287, "standard_error": 0.1, "cells": 124, "mean_from_the_stack_with_no_layer": -0.021}, "r2SCAN": {"vacuum_step_hafnia_less_silica_eV": 0.284, "slab_gap_eV": 3.496, "highest_filled_state_shares": {"O": 0.96, "Si": 0.0, "Hf": 0.04, "P": 0.0, "Ga": 0.0}, "lowest_empty_state_shares": {"O": 0.67, "Si": 0.09, "Hf": 0.09, "P": 0.03, "Ga": 0.12}, "threshold_shift_V": -2.207, "largest_force_left_eV_per_angstrom": 0.119, "dopants": {"Ga": {"effective_coordination_number": 3.95, "oxygen_bond_angstrom": 1.827, "share_of_its_oxygens_on_Si": 0.5, "share_of_its_oxygens_on_Hf": 0.12}, "P": {"effective_coordination_number": 3.95, "oxygen_bond_angstrom": 1.533, "share_of_its_oxygens_on_Si": 0.29, "share_of_its_oxygens_on_Hf": 0.58}}, "Si_O_Si_bridges": 42, "oxygens_on_one_Si": 12, "O_O_bonds": 0}, "structure_from_the_learned_potentials": {"cell_angstrom": [10.5, 10.5, 30.0], "elements": "O O O O O Si O Si O O O O Si O Si O Si O Si O O O O Si O Si Si Si O Si O O O Si O Si Si O Si Si O O Si O O Si O Si O O O O O O O Si Si O O O O Si O O O O O O Si O O Si O O O O Hf O Hf Hf Hf Hf O O O O O O O Hf O O O O O O Hf O Hf Hf O O O O O O Hf O O O O Hf O Hf O O O Hf O Hf O O O O Hf O O O O O Hf Hf Hf O O Hf Hf O O Hf O Hf Hf Hf O O O O P O O O O O O O P Ga O O O O P P O O P O P Ga", "tags": "11101000101010011001111111101001000111111101001000110011101000000100001011211122222121222121112122121111212211212121222222112212221211111211211211111111111111111111111111", "positions_angstrom": [[4.506, 1.718, 10.321], [2.519, 8.161, 10.239], [6.473, 5.874, 12.255], [7.817, 4.798, 8.045], [10.341, 0.378, 14.703], [1.522, 1.25, 6.294], [5.402, 3.393, 7.788], [4.64, 0.647, 6.425], [7.07, 9.052, 16.43], [2.52, 8.545, 5.474], [4.094, 4.342, 9.877], [1.077, 5.396, 6.775], [4.388, 0.395, 9.426], [9.558, 6.74, 8.006], [8.636, 4.002, 6.889], [8.791, 2.596, 11.232], [2.36, 8.98, 11.672], [3.071, 0.876, 6.18], [10.462, 2.067, 8.648], [3.713, 8.886, 12.621], [9.704, 8.605, 13.973], [7.576, 6.684, 9.877], [2.78, 2.976, 11.802], [9.928, 3.69, 10.836], [9.284, 0.185, 12.251], [0.589, 7.768, 13.808], [4.489, 10.085, 13.41], [1.106, 8.886, 6.192], [8.954, 6.604, 12.088], [4.436, 5.568, 5.793], [0.708, 10.421, 5.731], [0.533, 2.96, 9.924], [4.964, 9.688, 5.792], [10.241, 6.297, 6.587], [1.336, 2.779, 5.689], [6.348, 9.837, 11.215], [5.59, 4.752, 13.053], [7.397, 0.349, 10.543], [4.144, 3.144, 11.005], [8.816, 0.994, 10.883], [1.224, 8.067, 12.394], [9.484, 4.974, 10.007], [2.011, 4.146, 6.321], [9.603, 0.921, 9.456], [1.316, 8.785, 7.818], [4.153, 4.334, 8.273], [1.871, 7.22, 17.425], [5.995, 3.208, 6.264], [0.04, 7.7, 5.809], [4.352, 5.691, 7.414], [2.774, 9.353, 16.373], [7.029, 8.437, 11.704], [7.597, 3.036, 6.158], [9.241, 5.176, 5.919], [2.917, 10.342, 9.132], [9.221, 10.14, 13.773], [7.422, 6.896, 11.468], [9.753, 3.099, 7.63], [5.73, 0.085, 12.497], [5.626, 4.54, 5.399], [3.855, 8.33, 7.713], [4.02, 8.399, 6.083], [4.667, 7.1, 5.347], [5.421, 1.825, 5.66], [1.115, 1.322, 7.839], [5.185, 9.646, 10.127], [2.792, 3.655, 7.674], [5.012, 0.698, 8.01], [2.661, 8.774, 8.735], [3.067, 4.83, 5.279], [4.291, 5.421, 13.709], [8.626, 5.834, 8.975], [3.889, 7.104, 15.974], [5.737, 0.542, 21.07], [2.232, 2.061, 24.72], [2.821, 4.236, 15.993], [2.468, 7.118, 19.513], [3.647, 2.777, 18.936], [7.481, 8.458, 24.293], [2.23, 5.872, 23.197], [0.481, 8.459, 24.295], [0.481, 3.208, 24.295], [7.481, 6.985, 22.905], [8.774, 2.951, 20.124], [0.48, 9.71, 22.71], [9.357, 0.609, 21.088], [0.482, 1.737, 22.905], [5.732, 7.313, 24.719], [0.482, 4.46, 22.712], [4.414, 5.193, 15.686], [9.229, 9.752, 24.666], [6.319, 2.677, 18.898], [1.91, 2.963, 21.034], [0.255, 7.751, 19.846], [9.23, 2.061, 24.718], [0.548, 0.779, 19.189], [3.982, 8.458, 24.296], [7.48, 1.736, 22.904], [4.749, 1.488, 17.811], [5.73, 5.872, 23.197], [8.507, 5.087, 13.971], [2.3, 0.428, 21.112], [7.29, 5.059, 18.868], [2.672, 5.078, 18.771], [2.23, 7.312, 24.721], [8.341, 3.684, 16.743], [5.73, 0.623, 23.194], [9.231, 7.311, 24.72], [4.272, 7.831, 19.729], [2.295, 8.402, 21.179], [3.979, 4.458, 22.714], [0.837, 9.635, 20.643], [7.48, 9.709, 22.709], [3.314, 4.173, 20.569], [3.979, 9.708, 22.711], [2.845, 1.467, 17.061], [2.228, 9.753, 24.669], [2.23, 0.623, 23.195], [0.481, 6.986, 22.906], [9.231, 0.623, 23.194], [5.731, 2.062, 24.72], [5.73, 4.504, 24.671], [7.757, 0.332, 18.795], [0.48, 2.206, 16.252], [7.481, 3.208, 24.295], [3.981, 1.736, 22.906], [10.156, 9.606, 17.181], [3.98, 6.985, 22.909], [7.478, 4.459, 22.712], [2.228, 4.503, 24.672], [7.472, 1.326, 20.44], [9.231, 5.872, 23.196], [3.929, 9.637, 20.535], [7.72, 10.36, 14.439], [4.652, 10.441, 18.784], [2.163, 3.412, 17.677], [1.447, 0.004, 17.513], [9.23, 4.501, 24.668], [2.165, 9.37, 18.969], [8.418, 9.282, 17.915], [5.731, 9.754, 24.668], [0.216, 2.249, 20.506], [9.043, 4.126, 18.457], [3.981, 3.208, 24.296], [0.176, 6.191, 13.844], [6.187, 4.152, 14.53], [10.297, 4.411, 12.27], [5.26, 4.642, 20.077], [0.025, 1.949, 14.832], [9.124, 2.454, 14.417], [8.374, 7.871, 19.311], [5.352, 9.453, 14.701], [2.348, 5.822, 21.094], [1.668, 7.742, 14.982], [9.773, 5.994, 18.458], [1.857, 0.009, 11.69], [6.022, 4.243, 18.827], [7.918, 3.7, 15.041], [0.423, 3.387, 18.727], [6.088, 0.877, 16.143], [1.022, 2.329, 13.752], [5.364, 3.542, 12.021], [9.568, 5.536, 13.03], [9.495, 6.861, 19.711], [9.203, 6.027, 20.912], [5.341, 4.441, 17.439], [6.538, 10.101, 15.453], [3.558, 0.788, 13.852], [2.57, 7.853, 16.258], [2.305, 1.486, 12.702]]}, "structure_after_r2SCAN": {"cell_angstrom": [10.5, 10.5, 30.0], "elements": "O O O O O Si O Si O O O O Si O Si O Si O Si O O O O Si O Si Si Si O Si O O O Si O Si Si O Si Si O O Si O O Si O Si O O O O O O O Si Si O O O O Si O O O O O O Si O O Si O O O O Hf O Hf Hf Hf Hf O O O O O O O Hf O O O O O O Hf O Hf Hf O O O O O O Hf O O O O Hf O Hf O O O Hf O Hf O O O O Hf O O O O O Hf Hf Hf O O Hf Hf O O Hf O Hf Hf Hf O O O O P O O O O O O O P Ga O O O O P P O O P O P Ga", "tags": "11101000101010011001111111101001000111111101001000110011101000000100001011211122222121222121112122121111212211212121222222112212221211111211211211111111111111111111111111", "positions_angstrom": [[4.479, 1.768, 10.306], [2.54, 8.228, 10.273], [6.551, 5.881, 12.245], [7.817, 4.798, 8.045], [10.362, 0.328, 14.517], [1.522, 1.25, 6.294], [5.402, 3.393, 7.788], [4.64, 0.647, 6.425], [7.164, 9.337, 16.474], [2.52, 8.545, 5.474], [4.118, 4.384, 9.868], [1.077, 5.396, 6.775], [4.358, 0.431, 9.428], [9.558, 6.74, 8.006], [8.636, 4.002, 6.889], [8.792, 2.593, 11.207], [2.416, 9.1, 11.697], [3.071, 0.876, 6.18], [10.462, 2.067, 8.648], [3.742, 8.986, 12.682], [9.562, 8.579, 13.9], [7.593, 6.708, 9.859], [2.792, 3.087, 11.798], [9.939, 3.684, 10.827], [9.246, 0.139, 12.142], [0.537, 7.888, 13.82], [4.532, 10.199, 13.444], [1.106, 8.886, 6.192], [9.011, 6.627, 12.024], [4.436, 5.568, 5.793], [0.708, 10.421, 5.731], [0.543, 2.944, 9.92], [4.964, 9.688, 5.792], [10.241, 6.297, 6.587], [1.336, 2.779, 5.689], [6.334, 9.86, 11.196], [5.665, 4.778, 13.079], [7.349, 0.375, 10.466], [4.165, 3.202, 11.014], [8.774, 0.997, 10.824], [1.234, 8.312, 12.47], [9.482, 4.95, 9.981], [2.011, 4.146, 6.321], [9.58, 0.923, 9.411], [1.316, 8.785, 7.818], [4.153, 4.334, 8.273], [2.002, 7.616, 17.526], [5.995, 3.208, 6.264], [0.04, 7.7, 5.809], [4.352, 5.691, 7.414], [2.686, 9.704, 16.242], [7.035, 8.461, 11.669], [7.597, 3.036, 6.158], [9.241, 5.176, 5.919], [2.908, 10.359, 9.07], [9.163, 10.136, 13.678], [7.463, 6.921, 11.455], [9.753, 3.099, 7.63], [5.768, 0.128, 12.483], [5.626, 4.54, 5.399], [3.855, 8.33, 7.713], [4.02, 8.399, 6.083], [4.667, 7.1, 5.347], [5.421, 1.825, 5.66], [1.115, 1.322, 7.839], [5.131, 9.678, 10.147], [2.792, 3.655, 7.674], [5.012, 0.698, 8.01], [2.661, 8.774, 8.735], [3.067, 4.83, 5.279], [4.381, 5.519, 13.692], [8.626, 5.834, 8.975], [3.79, 7.451, 15.802], [5.919, 1.107, 21.081], [2.43, 2.602, 24.744], [2.874, 4.6, 16.069], [2.686, 7.635, 19.569], [3.966, 3.211, 19.052], [7.68, 9.0, 24.317], [2.428, 6.414, 23.222], [0.679, 9.001, 24.32], [0.68, 3.75, 24.319], [7.68, 7.527, 22.929], [8.965, 3.438, 20.082], [0.679, 10.252, 22.735], [9.552, 1.125, 21.111], [0.68, 2.279, 22.929], [5.93, 7.855, 24.743], [0.68, 5.002, 22.737], [4.427, 5.557, 15.674], [9.427, 10.294, 24.69], [6.557, 3.148, 18.799], [2.084, 3.546, 20.867], [0.429, 8.208, 19.924], [9.428, 2.602, 24.743], [0.7, 1.241, 19.186], [4.18, 9.0, 24.32], [7.678, 2.277, 22.929], [4.941, 1.918, 17.821], [5.928, 6.414, 23.221], [8.651, 5.168, 13.982], [2.433, 0.972, 21.123], [7.445, 5.553, 18.635], [2.987, 5.574, 18.842], [2.429, 7.853, 24.745], [8.628, 3.981, 16.701], [5.928, 1.164, 23.219], [9.429, 7.853, 24.745], [4.484, 8.354, 19.775], [2.489, 8.929, 21.212], [4.177, 5.0, 22.738], [1.004, 10.125, 20.666], [7.679, 10.251, 22.733], [3.61, 4.679, 20.676], [4.177, 10.25, 22.736], [3.012, 1.92, 17.174], [2.427, 10.295, 24.693], [2.428, 1.165, 23.22], [0.679, 7.528, 22.93], [9.429, 1.165, 23.218], [5.929, 2.604, 24.744], [5.928, 5.046, 24.695], [7.938, 0.764, 18.831], [0.519, 2.0, 16.194], [7.679, 3.749, 24.32], [4.179, 2.278, 22.93], [10.254, 9.933, 17.301], [4.179, 7.526, 22.933], [7.677, 5.001, 22.736], [2.426, 5.045, 24.696], [7.675, 1.806, 20.447], [9.429, 6.414, 23.22], [4.099, 10.158, 20.562], [7.715, 10.485, 14.359], [4.871, 10.878, 18.785], [2.455, 3.905, 17.897], [1.534, 0.47, 17.496], [9.428, 5.043, 24.693], [2.332, 9.844, 18.981], [8.506, 9.661, 17.975], [5.93, 10.295, 24.692], [0.402, 2.724, 20.481], [9.222, 4.577, 18.413], [4.179, 3.749, 24.321], [0.325, 6.271, 13.697], [6.304, 4.219, 14.514], [10.335, 4.428, 12.233], [5.524, 5.12, 20.017], [0.028, 1.881, 14.78], [9.133, 2.445, 14.454], [8.538, 8.301, 19.402], [5.385, 9.654, 14.774], [2.606, 6.326, 21.13], [1.411, 7.949, 15.145], [9.96, 6.454, 18.494], [1.995, 0.148, 11.614], [6.202, 4.695, 18.729], [8.021, 3.79, 15.066], [0.597, 3.818, 18.623], [6.213, 1.162, 16.078], [0.999, 2.357, 13.712], [5.388, 3.586, 12.026], [9.663, 5.592, 12.986], [9.686, 7.305, 19.757], [9.396, 6.456, 20.947], [5.442, 4.855, 17.366], [6.598, 10.33, 15.465], [3.627, 0.937, 13.833], [2.505, 8.199, 16.247], [2.347, 1.594, 12.707]]}, "run_times": ["melt and quench of 2 cells with the learned potential PET-MAD, 64 runs (170 atoms): 2,056 to 5,456 s each on 4 vCPUs (AMD EPYC, Intel Xeon).", "r²SCAN relaxation, 127 runs (170 atoms): 117 to 1,226 s each on 16 vCPUs (AMD EPYC, Intel Xeon).", "HSE06 single point, 4 runs (170 atoms): 515 to 1,251 s each on 16 vCPUs (AMD EPYC, Intel Xeon)."]}